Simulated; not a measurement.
{"formula": "CrMnAs2", "space_group": "P-3m1", "property": "orbital make-up of the electronic states", "method": {"name": "r²SCAN, with Löwdin's projections of the states", "program": "our DFT code", "known_error": "In our tests on 61 crystals, our DFT code and VASP agreed within 0.05 eV on a centre and 1 point on a share nine times in ten, but another choice of orbitals often changes a share by 10 to 60% of itself, and typically moves a centre by 0.1 eV, or by 0.3 for an early metal's d and 0.7 for a metal's p."}, "notes": ["Our DFT code projects the states on free atoms' orbitals, made orthogonal by Löwdin's method, and our own script averages over energy, so counts and shares are approximate.", "A shell's centre is the mean energy of the middle 80% of its filled states, over all its element's atoms, and its marks are the means around their 10% and 90% points. Its count includes its share of the bonds, so a formally empty shell has one too.", "Energies are from the Fermi level, and states are counted down to −12 eV, or −17 for Cr 3d, As 4s and As 4p. A shell may have gaps between its marks, so its centre is a mean and needn't be a level. Weight in a distant band can pull a mark far out, and the centre too.", "Densities of states are of both spins, and are converged to about 5%, except beside narrow peaks and in dips. Those at the Fermi level are averaged over about 0.1 eV, so beside a steep edge they take in its tail.", "The rest of the states lies in shells that aren't named, such as most elements' outer s, or in no orbital, as between the atoms. Most metals' empty p shells aren't projected on, so their neighbours' counts and shares take in part of that weight.", "The remaining notes are on the crystal's structure and ground state.", "r²SCAN puts the magnetic metals Cr, Fe and Co too low in energy beside many of their compounds, so one that has been made can seem unstable, most of all where that element is among its competing phases.", "r²SCAN can give a metal moments that are too large, or that the real one lacks, and can choose the wrong order."], "values": {"filled_shells": {"Cr 3d": {"electrons_per_atom": 4.9, "centre_eV": -2.29, "lower_mark_eV": -5.0, "upper_mark_eV": -0.9}, "Mn 3d": {"electrons_per_atom": 5.5, "centre_eV": -3.54, "lower_mark_eV": -4.9, "upper_mark_eV": -1.8}, "As 4s": {"electrons_per_atom": 1.7, "centre_eV": -11.41, "lower_mark_eV": -12.4, "upper_mark_eV": -7.8}, "As 4p": {"electrons_per_atom": 3.9, "centre_eV": -3.48, "lower_mark_eV": -5.6, "upper_mark_eV": -1.3}}, "states_at_the_fermi_level_per_eV_per_atom": 0.35, "mean_states_per_eV_per_atom_in_ranges_from_the_fermi_level": {"−1.5 to 0 eV": 0.46, "−0.3 to 0 eV": 0.31, "0 to 0.3 eV": 0.4, "0 to 1.5 eV": 0.56}, "shares_at_the_fermi_level_percent": {"As 4p": 40, "Cr 3d": 26, "Mn 3d": 22, "As 4s": 6, "the rest": 6}, "states_at_the_fermi_level_per_eV_per_atom_of_its_element": {"Cr 3d": 0.37, "Mn 3d": 0.31, "As 4s": 0.04, "As 4p": 0.28}}, "structure": {"cell": {"a": 3.689, "c": 5.905}, "sites": [["Cr", "1a", 0, 0, 0], ["Mn", "1b", 0, 0, 0.5], ["As", "2d", "1/3", "2/3", 0.2465]], "relaxed_in": "r²SCAN", "starting_structure": "a calculated one from the Open Quantum Materials Database"}, "ground_state": {"method": "r²SCAN", "program": "our DFT code", "energy_above_hull_meV_per_atom": 8, "magnetic_order": "ferromagnetic"}, "notes_on_the_results": {"notes": ["Within 1.5 eV of the Fermi level the density of states, per eV and atom and averaged over about 0.1 eV, is highest (0.98) at the upper end of that range. Within 1.5 eV of the Fermi level it is lowest (0.26) at −0.35 eV.", "The remaining notes are on the crystal's structure and ground state.", "The crystal's relaxation began in space group P2_1/m with 8 atoms in the primitive cell, and ended within 0.03 Å of the higher symmetry of space group P-3m1.", "The crystal lies 8 meV per atom above another structure of this formula, one from OQMD in space group Pnnm."]}, "run_times": {"this_property": ["Our DFT code, r²SCAN single point with density of states (8 atoms, 360 k-points, 2,178-point k-mesh for the density of states, spin-polarised): 81 s on 16 vCPUs (AMD EPYC)."]}}